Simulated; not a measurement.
{"film": "amorphous InGaZnO₄ (cooled at 3 K/ps)", "defect": "none", "method": "Plane-wave PAW DFT in VASP 6.6.1, with the potentials In_d, Ga_d_GW, Zn, O and H, at 450 eV, in a periodic amorphous cell of about 72 metal atoms, made self-consistent at the one k-point (¼, ¼, ¼). Each run begins with a rough one in PBEsol, which in a charged cell gives a BRMIX warning, as it starts from neutral atoms. Every run is a single point at a structure that r²SCAN relaxed in our DFT code, in a cell that a learned potential had quenched. r²SCAN and LAK are meta-GGAs, and HSE06 is a screened hybrid. A quadrupole coupling, as NMR sees it, is C_Q = eQV_zz/h, where V_zz is the largest principal value in size of the electric field gradient at the nucleus, with the atoms at rest and no spin. η is that tensor's asymmetry, from 0 to 1, and near 1 the sign of C_Q means little. Q is 2.85783 for ²H, −25.58 for ¹⁷O, 772 for ¹¹⁵In, 107 for ⁷¹Ga and 122 for ⁶⁷Zn, in mb (Pyykkö, Mol. Phys. 116, 1328, 2018), the last good to 8%. The cores are frozen, so their polarisation is left out. Semicore r²SCAN frees the s and p shells under the metals' d shells, with their _sv_GW potentials at 520 eV. In, Ga and Zn count as bonded to O within 2.65, 2.35 and 2.5 Å, and to H within 2.45, 2.2 and 2.25, and H to O within 1.3.", "film's_making": "The film is modelled by 8 cubic, periodic and stoichiometric cells of 168 atoms, with no surface and no hydrogen of their own. A learned potential cooled each from a melt, at 3 K/ps from 1,900 to 700 K, at no pressure. r²SCAN relaxed the cells to zero pressure, though a cube keeps a shear stress of about 1 GPa, and aged them: it put a vacancy (neutral, and +2) or a proton at each O, or a hydride beside each metal atom, relaxed, undid that and relaxed again, and kept any form that was over 0.04 eV lower with no O–O or metal–metal bond. A wider search can still find lower ones. A sputtered or ALD film isn't made so, and its structure may differ.", "known_errors": "Against PySCF's r²SCAN with all electrons in 11 small molecules, the gradients at In, Ga and Zn were on average 10 to 12% too small with the usual potentials, and 2 to 4% with semicore ones, which free the next s and p shells. With either they were about 4% too small at O, and 3% too large at H. In four cells of amorphous InGaZnO₄, semicore potentials raised In's by 10%, Ga's by 9% and Zn's by 4%. No value here is corrected for that. In five defects' cells with the usual potentials, a cutoff of 600 eV or four k-points moved an element's in r²SCAN by under 1% on average. No larger cell was tried, and no second code has repeated a film.", "lab_check": "Against seven measured couplings of Zn, Ga and O in crystalline oxides and hydroxides, r²SCAN's median miss was 20%, which misses our bar of 15%, LAK's 20% and HSE06's 18%. r²SCAN's were 20 to 26% too small at three Ga, 43% at the one Zn, and up to 17% too large at three O. With semicore potentials, which we tried afterwards, its median miss was 18%. We found none at In or H, or in a film.", "series": "Quadrupole couplings: perfect cells of amorphous InGaZnO₄ (cooled at 3 K/ps)", "cell": {"name": "cell 1", "atoms": "In24 Ga24 Zn24 O96", "side_Å": 12.86, "film's_density_g/cm³": 5.88}, "¹¹⁵In": {"columns": "the atom (and its neighbours), its shortest and longest bonds in Å, C_Q in MHz in r²SCAN, LAK, HSE06 and semicore r²SCAN, and η in r²SCAN", "rows": ["0 (5 O) 2.06 2.26 48 46 50 58 0.51", "1 (6 O) 2.12 2.49 -193 -191 -203 204 0.89", "2 (5 O) 2.06 2.26 340 336 355 375 0.05", "3 (6 O) 2.15 2.31 -183 -181 -193 -201 0.94", "4 (6 O) 2.08 2.36 238 238 250 256 0.94", "5 (6 O) 2.09 2.25 191 190 200 202 0.36", "6 (4 O) 2.06 2.13 -191 -188 -205 -214 0.97", "7 (6 O) 2.10 2.59 -260 -258 -274 -275 0.22", "8 (5 O) 2.05 2.31 -275 -274 -289 295 0.97", "9 (5 O) 2.07 2.27 95 95 102 114 0.59", "10 (5 O) 2.04 2.37 -318 -315 -341 -351 0.71", "11 (5 O) 2.04 2.21 -195 -193 -206 -206 0.76", "12 (6 O) 2.06 2.24 -191 -189 -203 -210 0.56", "13 (6 O) 2.13 2.40 155 154 161 160 0.52", "14 (6 O) 2.04 2.40 211 212 -223 -230 0.99", "15 (5 O) 2.07 2.24 -145 -144 -153 -158 0.59", "16 (6 O) 2.04 2.37 165 165 171 167 0.93", "17 (5 O) 2.11 2.35 -201 -198 -212 -222 0.20", "18 (6 O) 2.12 2.26 -142 -141 -147 -145 0.81", "19 (5 O) 2.04 2.27 191 188 200 209 0.50", "20 (5 O) 2.09 2.23 372 365 391 409 0.19", "21 (6 O) 2.10 2.26 -76 -76 -80 -81 0.30", "22 (5 O) 2.08 2.24 405 398 425 446 0.24", "23 (6 O) 2.06 2.45 154 153 163 192 0.96"], "mean_size_of_C_Q_MHz": {"all": {"r²SCAN": 206, "LAK": 204, "HSE06": 217, "semicore r²SCAN": 224}, "the 11 with 5 O": {"r²SCAN": 235, "LAK": 232, "HSE06": 248, "semicore r²SCAN": 259}, "the 12 with 6 O": {"r²SCAN": 180, "LAK": 179, "HSE06": 189, "semicore r²SCAN": 194}}}, "⁷¹Ga": {"columns": "the atom (and its neighbours), its shortest and longest bonds in Å, C_Q in MHz in r²SCAN, LAK, HSE06 and semicore r²SCAN, and η in r²SCAN", "rows": ["24 (5 O) 1.83 2.21 -13.1 -13.2 -13.7 -14.4 0.64", "25 (4 O) 1.84 1.86 18.3 18.1 18.9 19.6 0.58", "26 (5 O) 1.83 2.15 9.3 9.5 9.6 9.7 0.62", "27 (4 O) 1.81 1.85 -9.3 -9.3 -9.8 -10.4 0.30", "28 (5 O) 1.89 2.14 10.2 10.4 10.7 10.9 0.29", "29 (5 O) 1.88 2.18 -16.5 -16.7 -17.1 -17.8 0.91", "30 (5 O) 1.86 2.29 13.6 13.9 14.0 14.1 0.74", "31 (4 O) 1.82 1.94 19.0 19.2 20.1 21.2 0.53", "32 (5 O) 1.88 2.08 -8.8 -8.9 -9.2 -9.3 0.70", "33 (4 O) 1.80 1.90 19.6 19.6 20.4 20.9 0.84", "34 (4 O) 1.83 1.85 23.7 23.4 24.3 25.8 0.43", "35 (4 O) 1.81 1.92 13.9 14.1 14.5 15.1 0.91", "36 (4 O) 1.80 1.92 19.7 19.7 20.5 21.3 0.58", "37 (4 O) 1.81 1.88 -12.6 -12.6 -13.1 -14.2 0.30", "38 (4 O) 1.83 1.92 15.9 15.9 16.5 17.5 0.67", "39 (4 O) 1.83 1.86 -17.1 -17.1 -17.8 -19.2 0.24", "40 (4 O) 1.84 1.87 25.0 25.1 25.8 27.4 0.29", "41 (4 O) 1.80 1.90 13.7 13.8 14.3 14.8 0.42", "42 (5 O) 1.83 2.31 16.2 16.3 16.7 17.1 0.80", "43 (4 O) 1.80 1.91 24.3 24.5 25.5 26.6 0.40", "44 (5 O) 1.84 2.12 -13.1 -13.2 -13.5 -14.4 0.88", "45 (5 O) 1.89 2.10 -11.3 -11.4 -11.8 -12.3 0.25", "46 (4 O) 1.80 1.89 -26.0 -26.0 -27.2 -28.8 0.56", "47 (4 O) 1.82 1.91 22.6 22.6 23.5 24.5 0.60"], "mean_size_of_C_Q_MHz": {"all": {"r²SCAN": 16.4, "LAK": 16.4, "HSE06": 17.0, "semicore r²SCAN": 17.8}, "the 15 with 4 O": {"r²SCAN": 18.7, "LAK": 18.7, "HSE06": 19.5, "semicore r²SCAN": 20.5}, "the 9 with 5 O": {"r²SCAN": 12.5, "LAK": 12.6, "HSE06": 12.9, "semicore r²SCAN": 13.3}}}, "⁶⁷Zn": {"columns": "the atom (and its neighbours), its shortest and longest bonds in Å, C_Q in MHz in r²SCAN, LAK, HSE06 and semicore r²SCAN, and η in r²SCAN", "rows": ["48 (4 O) 1.94 1.99 -20.1 -20.5 -21.1 -21.3 0.72", "49 (5 O) 1.89 2.33 -27.6 -28.1 -28.7 -27.3 0.94", "50 (4 O) 1.90 2.11 25.4 25.9 25.9 27.0 0.66", "51 (4 O) 1.90 2.05 27.3 27.7 27.8 28.0 0.89", "52 (4 O) 1.93 2.13 27.5 28.1 27.8 29.1 0.87", "53 (4 O) 1.96 2.00 16.4 16.7 16.9 -17.1 0.88", "54 (5 O) 2.00 2.12 -13.9 -14.3 -14.2 14.2 0.99", "55 (4 O) 1.92 1.98 -15.7 -16.0 -16.5 -16.1 0.72", "56 (4 O) 1.92 2.02 13.5 13.8 13.9 14.2 0.64", "57 (4 O) 1.94 2.12 15.9 16.1 16.2 16.4 0.48", "58 (4 O) 1.87 2.10 24.2 24.5 24.6 24.7 0.67", "59 (4 O) 1.97 2.07 -15.6 -16.0 -16.4 -16.3 0.60", "60 (4 O) 1.93 2.11 31.1 31.6 31.5 33.0 0.42", "61 (4 O) 1.89 2.02 -12.1 -12.3 -12.6 -12.1 0.81", "62 (4 O) 1.89 2.06 -23.6 -23.8 -24.8 -24.3 0.82", "63 (4 O) 1.86 2.12 33.0 33.5 33.2 34.3 0.77", "64 (5 O) 1.94 2.39 -19.1 -19.4 -19.8 -20.3 0.60", "65 (4 O) 1.92 2.39 36.7 37.5 37.3 38.6 0.47", "66 (4 O) 1.97 1.99 -17.4 -17.8 -18.2 -17.8 0.54", "67 (5 O) 1.97 2.12 18.6 18.9 18.7 19.2 0.84", "68 (4 O) 1.93 1.96 -14.1 -14.3 -14.7 -14.8 0.91", "69 (5 O) 1.91 2.45 18.6 19.0 -19.3 19.5 0.99", "70 (5 O) 1.99 2.20 -12.2 -12.5 -12.6 -12.4 0.45", "71 (4 O) 1.90 2.06 -24.0 -24.1 -25.2 -24.2 0.18"], "mean_size_of_C_Q_MHz": {"all": {"r²SCAN": 21.0, "LAK": 21.3, "HSE06": 21.6, "semicore r²SCAN": 21.8}, "the 18 with 4 O": {"r²SCAN": 21.9, "LAK": 22.2, "HSE06": 22.5, "semicore r²SCAN": 22.7}, "the 6 with 5 O": {"r²SCAN": 18.3, "LAK": 18.7, "HSE06": 18.9, "semicore r²SCAN": 18.8}}}, "¹⁷O": {"columns": "the atom (and its neighbours), its shortest and longest bonds in Å, C_Q in MHz in r²SCAN, LAK, HSE06 and semicore r²SCAN, and η in r²SCAN", "rows": ["72 (In3Ga) 1.94 2.27 2.82 2.67 2.91 2.81 0.54", "73 (In2Ga) 1.81 2.12 4.90 4.52 5.16 4.90 0.36", "74 (InGa2) 1.90 2.11 4.05 3.80 4.24 4.06 0.57", "75 (In3Ga) 1.86 2.31 -1.88 -1.75 -1.97 -1.88 0.55", "76 (In3Ga) 1.81 2.49 3.11 2.88 3.21 3.10 0.96", "77 (Ga3) 1.80 1.97 4.88 4.52 5.08 4.90 0.53", "78 (In2Zn2) 1.93 2.34 2.21 2.03 2.39 2.21 0.69", "79 (InGa2Zn) 1.84 2.39 3.20 3.08 3.23 3.21 0.87", "80 (InGaZn2) 1.89 2.23 -2.01 -1.90 -2.15 -2.03 0.44", "81 (In2Ga) 1.83 2.20 -5.05 -4.72 -5.29 -5.06 0.69", "82 (In2Zn) 1.93 2.06 5.02 4.64 5.28 5.02 0.14", "83 (In3Zn) 1.97 2.29 1.62 1.49 1.70 1.62 0.73", "84 (Ga2Zn2) 1.87 2.11 4.86 4.68 4.97 4.87 0.53", "85 (GaZn2) 1.83 1.93 3.32 3.08 3.45 3.31 0.28", "86 (In2Zn) 1.89 2.04 5.73 5.32 5.96 5.72 0.32", "87 (InGaZn2) 1.88 2.23 -2.29 -2.20 -2.37 -2.30 0.40", "88 (In2Zn) 1.97 2.17 4.29 3.94 4.56 4.29 0.60", "89 (InGa2) 1.87 2.10 6.04 5.64 6.27 6.05 0.28", "90 (In2GaZn) 1.97 2.27 -1.80 -1.68 -1.95 -1.82 0.89", "91 (In2Ga2) 1.94 2.31 4.21 3.95 4.42 4.21 0.07", "92 (In2GaZn) 1.95 2.37 1.50 1.42 1.63 1.51 0.74", "93 (InGaZn2) 1.86 2.17 2.81 2.65 2.95 2.82 0.82", "94 (In4) 2.14 2.27 -2.51 2.41 -2.66 -2.51 0.99", "95 (In2Zn2) 1.97 2.22 3.90 3.66 4.07 3.88 0.40", "96 (GaZn2) 1.82 1.96 -4.33 -4.10 -4.51 -4.35 0.64", "97 (In2Zn) 1.86 2.09 5.12 4.75 5.35 5.12 0.24", "98 (In2Ga) 1.83 2.11 5.45 5.07 5.70 5.45 0.49", "99 (InZn2) 1.87 2.07 3.48 3.14 3.68 3.48 0.45", "100 (Ga3) 1.89 1.92 5.34 5.05 5.54 5.36 0.54", "101 (Ga2Zn) 1.80 2.00 4.76 4.45 4.94 4.77 0.62", "102 (InGa2) 1.86 2.27 5.88 5.60 6.06 5.90 0.23", "103 (In2Zn2) 2.03 2.14 1.43 -1.28 1.58 1.44 0.98", "104 (Ga2Zn) 1.83 2.00 5.13 4.85 5.30 5.13 0.32", "105 (InGaZn) 1.85 2.09 5.32 5.04 5.51 5.31 0.64", "106 (In3Zn) 2.02 2.35 -1.88 -1.85 -1.85 -1.87 0.18", "107 (In3Ga) 1.87 2.40 2.09 1.93 2.23 2.10 0.91", "108 (InGaZn) 1.84 2.10 -3.87 -3.59 -4.10 -3.87 0.92", "109 (In2Ga) 1.80 2.31 3.61 3.39 3.77 3.62 0.44", "110 (InGa2Zn) 1.90 2.18 -2.49 -2.40 -2.58 -2.51 0.71", "111 (In2Zn) 2.06 2.11 5.76 5.31 6.07 5.74 0.60", "112 (In2Ga2) 1.91 2.23 -2.01 -1.96 -2.02 -2.02 0.84", "113 (InZn3) 1.97 2.12 2.67 2.48 2.81 2.67 0.76", "114 (InGaZn2) 1.91 2.33 3.67 3.52 3.77 3.67 0.68", "115 (In2Zn) 1.90 2.13 6.14 5.70 6.40 6.13 0.49", "116 (InGa2Zn) 1.91 2.23 -2.88 -2.82 -2.95 -2.89 0.80", "117 (InZn2) 1.89 2.09 3.49 3.15 3.71 3.50 0.31", "118 (InGaZn) 1.81 2.09 5.02 4.63 5.25 5.02 0.57", "119 (InGa2) 1.83 2.16 4.34 4.01 4.59 4.36 0.12", "120 (InGaZn2) 1.85 2.21 3.23 3.10 3.33 3.22 0.55", "121 (Ga3) 1.86 2.10 4.79 4.51 4.99 4.82 0.82", "122 (In2Ga) 1.85 2.19 3.74 3.57 3.84 3.74 0.52", "123 (In2GaZn) 1.91 2.20 3.78 3.49 3.98 3.79 0.32", "124 (In2Ga) 1.83 2.24 4.98 4.61 5.27 5.00 0.09", "125 (InGaZn2) 1.91 2.13 -2.90 -2.83 -2.91 -2.89 0.39", "126 (InGa2) 1.83 2.16 4.13 3.86 4.31 4.13 0.81", "127 (InGa2Zn) 1.83 2.27 -2.69 -2.56 -2.78 -2.69 0.28", "128 (InZn3) 1.92 2.36 -2.36 -2.27 -2.39 -2.35 0.43", "129 (In2Ga2) 1.92 2.25 -1.63 -1.53 -1.68 -1.63 0.18", "130 (Ga2Zn) 1.81 1.95 4.75 4.42 4.94 4.77 0.78", "131 (InGaZn) 1.83 2.10 4.91 4.57 5.09 4.91 0.05", "132 (InGaZn2) 1.98 2.23 -2.29 -2.20 -2.33 -2.30 0.53", "133 (GaZn3) 1.85 2.05 2.21 2.12 2.29 2.22 0.26", "134 (In3Zn) 2.01 2.18 -2.27 -2.20 -2.37 -2.27 0.27", "135 (InGaZn2) 1.87 2.18 -2.41 -2.30 -2.53 -2.44 0.54", "136 (Ga3) 1.83 2.29 4.54 4.35 4.66 4.56 0.96", "137 (In2Ga2) 1.85 2.45 3.48 3.24 3.67 3.49 0.21", "138 (In3Ga) 1.90 2.23 -3.01 -2.90 -3.11 -2.98 0.96", "139 (InGaZn) 1.80 2.16 4.69 4.37 4.89 4.69 0.69", "140 (GaZn2) 1.80 1.95 2.78 2.65 2.88 2.78 0.08", "141 (InGaZn2) 1.92 2.17 1.82 1.69 1.97 1.83 0.58", "142 (In2GaZn) 1.98 2.16 1.27 1.16 1.34 1.26 0.75", "143 (In3) 2.04 2.59 5.17 4.72 5.56 5.19 0.16", "144 (GaZn3) 1.89 2.06 2.23 -2.16 2.30 2.24 0.98", "145 (In2GaZn) 1.97 2.26 1.69 1.62 1.71 1.67 0.53", "146 (In2GaZn) 1.85 2.26 -3.86 -3.66 -4.01 -3.87 0.38", "147 (InGa2) 1.83 2.13 6.10 5.70 6.31 6.11 0.12", "148 (Ga2Zn) 1.86 1.94 4.40 4.14 4.50 4.41 0.61", "149 (InZn3) 1.98 2.14 -1.55 -1.51 -1.54 -1.53 0.39", "150 (InZn3) 1.90 2.39 3.39 -3.14 -3.63 3.39 0.99", "151 (InGaZn2) 1.86 2.17 2.39 2.26 2.45 2.40 0.15", "152 (InGaZn) 1.86 2.09 4.95 4.63 5.15 4.96 0.40", "153 (InGaZn) 1.83 2.14 5.55 5.22 5.71 5.55 0.46", "154 (In3) 2.05 2.17 4.78 4.41 5.03 4.78 0.46", "155 (GaZn3) 1.88 2.13 2.30 2.33 2.30 2.31 0.41", "156 (InGaZn2) 1.87 2.32 -2.28 -2.24 -2.38 -2.30 0.69", "157 (InGaZn) 1.83 2.10 4.70 4.29 4.96 4.70 0.80", "158 (InGa2Zn) 1.88 2.45 -5.10 -4.93 -5.19 -5.10 0.88", "159 (InGaZn) 1.84 2.19 -2.48 -2.36 -2.57 -2.48 0.54", "160 (InGaZn) 1.81 2.20 4.55 4.15 4.78 4.56 0.94", "161 (In2GaZn) 1.98 2.20 4.16 3.86 4.37 4.16 0.21", "162 (InGaZn2) 1.83 2.12 -2.98 -2.88 -3.05 -2.99 0.62", "163 (In2Ga) 1.84 2.17 5.22 4.86 5.45 5.22 0.57", "164 (Ga2Zn) 1.85 1.94 5.43 5.08 5.64 5.44 0.84", "165 (In2Ga) 1.84 2.04 5.19 4.73 5.48 5.18 0.30", "166 (InGaZn2) 1.97 2.14 -1.14 -0.97 -1.35 -1.16 0.78", "167 (InGa2Zn) 1.91 2.13 3.26 2.99 3.47 3.26 0.91"], "mean_size_of_C_Q_MHz": {"all": {"r²SCAN": 3.64, "LAK": 3.42, "HSE06": 3.8, "semicore r²SCAN": 3.65}, "the 46 with 3 metals": {"r²SCAN": 4.74, "LAK": 4.42, "HSE06": 4.95, "semicore r²SCAN": 4.75}, "the 50 with 4 metals": {"r²SCAN": 2.63, "LAK": 2.5, "HSE06": 2.74, "semicore r²SCAN": 2.63}}}, "run_times": ["r²SCAN ground state, with core levels and field gradients, in VASP (168 atoms): 471 s on 16 vCPUs (Intel Xeon).", "LAK ground state, with core levels and field gradients, in VASP (168 atoms): 669 s on 16 vCPUs (Intel Xeon).", "HSE06 ground state, with core levels and field gradients, in VASP (168 atoms): 2,836 s on 16 vCPUs (Intel Xeon).", "semicore r²SCAN ground state, with core levels and field gradients, in VASP (168 atoms): 3,291 s on 16 vCPUs (Intel Xeon)."]}